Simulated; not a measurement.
{"formula": "C34H42Cl2N2", "space_group": "P-1", "property": "band gap", "method": {"name": "HSE06, without phonons or spin–orbit coupling, but for the values that name the coupling", "program": "dft", "known_error": "In our tests on crystals of molecules or rare-gas atoms, HSE06's gap was 2 to 4.6 eV narrower than our G₀W₀'s and 3.8 narrower than one measured band gap, though 0.3 above one edge of absorption."}, "notes": ["Coordinates of k are in the reciprocal axes of the conventional cell."], "structure": {"cell": {"a": 6.253, "b": 10.129, "c": 10.949, "alpha": 83.44, "beta": 81.84, "gamma": 83.48}, "sites": [["C", "2i", 0.001, 0.334, 0.3489], ["C", "2i", 0.0395, 0.9241, 0.5034], ["C", "2i", 0.0412, 0.5238, 0.7134], ["C", "2i", 0.0557, 0.5286, 0.8509], ["C", "2i", 0.1116, 0.8203, 0.3011], ["C", "2i", 0.1838, 0.7496, 0.6636], ["C", "2i", 0.1843, 0.8927, 0.3853], ["C", "2i", 0.1995, 0.7514, 0.8022], ["C", "2i", 0.2415, 0.6099, 0.8648], ["C", "2i", 0.2363, 0.7965, 0.1884], ["C", "2i", 0.2555, 0.4575, 0.6521], ["C", "2i", 0.3871, 0.9416, 0.3544], ["C", "2i", 0.3976, 0.6817, 0.6019], ["C", "2i", 0.4412, 0.5397, 0.6647], ["C", "2i", 0.4375, 0.8457, 0.1609], ["C", "2i", 0.4559, 0.5449, 0.8025], ["C", "2i", 0.4857, 0.0818, 0.757], ["H", "2i", 0.0147, 0.3382, 0.4471], ["H", "2i", 0.046, 0.218, 0.6764], ["H", "2i", 0.0475, 0.801, 0.8467], ["H", "2i", 0.0606, 0.9405, 0.6819], ["H", "2i", 0.0923, 0.5337, 0.2967], ["H", "2i", 0.0845, 0.427, 0.8958], ["H", "2i", 0.0978, 0.4265, 0.1028], ["H", "2i", 0.1077, 0.1277, 0.4919], ["H", "2i", 0.1553, 0.2856, 0.3065], ["H", "2i", 0.1775, 0.7407, 0.1235], ["H", "2i", 0.2526, 0.6139, 0.9631], ["H", "2i", 0.2456, 0.4494, 0.5542], ["H", "2i", 0.2881, 0.3559, 0.6963], ["H", "2i", 0.3308, 0.8108, 0.812], ["H", "2i", 0.3288, 0.0434, 0.7803], ["H", "2i", 0.3891, 0.6788, 0.5031], ["H", "2i", 0.4489, 0.9993, 0.4168], ["H", "2i", 0.4058, 0.5077, 0.3796], ["H", "2i", 0.4116, 0.3972, 0.1866], ["H", "2i", 0.4911, 0.4441, 0.8475], ["H", "2i", 0.4707, 0.2579, 0.3912], ["N", "2i", 0.1499, 0.8909, 0.6132], ["Cl", "2i", 0.4012, 0.1839, 0.9785]], "relaxed_in": "r²SCAN+rVV10", "starting_structure": "a measured one from the Crystallography Open Database"}, "values": {"band_gap_eV": 4.7, "gap_type": "direct", "valence_top_at": "zone-boundary point k = (0, 0.5, 0)", "conduction_bottom_at": "zone-boundary point k = (0, 0.5, 0)", "least_direct_gap_eV": 4.7, "band_gap_with_spin_orbit_eV": 4.7}, "ground_state": {"method": "r²SCAN+rVV10", "program": "dft", "energy_above_hull_meV_per_atom": 142, "band_gap_eV": 3.65, "magnetic_order": "none"}, "notes_on_the_results": {"notes": ["The valence bands are as high at Γ, to within 0.01 eV.", "Spin–orbit coupling doesn't change the gap in r²SCAN on this structure, and so is taken not to change HSE06's."]}, "run_times": {"this_property": ["HSE06 single point with band energies (80 atoms, 8 k-points, bands at 4 k-points): 29 s on 32 vCPUs (Intel Xeon).", "r²SCAN single point, 2 runs (80 atoms): 9 s (18 k-points) and 49 s (64 k-points) on 16 vCPUs.", "r²SCAN single point with band energies, 2 runs (80 atoms, 18 k-points): 13 s (bands at 38 k-points) and 24 s (bands at 62 k-points) on 16 vCPUs (AMD EPYC).", "r²SCAN+SOC single point with band energies (80 atoms, 18 k-points, with a search for the band edges over many further k-points): 34 s on 16 vCPUs (AMD EPYC).", "Together these used 50 vCPU-minutes.", "Of these, the runs added for a study of the band edges with spin–orbit coupling (methods run: r²SCAN, r²SCAN+SOC) used 34 vCPU-minutes.", "A calculation may also rest on runs that weren't added for it."]}}